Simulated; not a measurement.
{"formula": "RhSnSbO6", "space_group": "P4_2nm", "property": "Seebeck coefficient against doping and temperature", "of": {"carriers": "electrons"}, "method": {"name": "Boltzmann equation at a constant relaxation time, on r²SCAN's bands with spin–orbit coupling", "program": "The DFT code and BoltzTraP2 26.3.1", "known_error": "In our only tests with gaps over 1 eV in r²SCAN, on three oxides and TiCoSb, whose gaps reach 2.2 eV, it fell short of all 14 measured coefficients, typically by a third. Our checks add no k-points between the lines that a note describes, so a value can occasionally be off by several times what they show, above all where many bands cross near an edge, as in a supercell."}, "notes": ["Each mass is that of one parabolic band with as many electrons and the same conductivity or Seebeck coefficient. Those are of the electrons alone, and count the undoped crystal's own among them.", "The values without an axis are for grains of all orientations side by side.", "While one sign of carrier conducts, the coefficient depends on how the relaxation time changes with energy, and not on its length. The second set of values has scattering in proportion to the density of states, which in doped crystals missed measurements by more, nearly always falling short, and sometimes had the wrong sign.", "Doping only moves the Fermi level in the static crystal's bands, which is crude at 10²¹ per cm³. Phonon drag and polarons are left out, and whether the crystal can be so doped or so heated isn't calculated.", "The remaining notes are on the crystal's structure and ground state.", "In our tests on compounds of Rh, Ir, Pd, Pt or Au with oxygen or a halogen, the gap in r²SCAN was typically 30 to 50% narrower than HSE06's, which may itself be too wide."], "values": {"net_doping_per_cm3": [1e+18, 1e+19, 1e+20, 1e+21], "seebeck_coefficient_microvolt_per_K": {"300 K": [-436, -250, -106, -46], "600 K": [-564, -368, -194, -82], "900 K": [-638, -444, -258, -111]}, "seebeck_coefficient_with_scattering_by_density_of_states_microvolt_per_K": {"300 K": [-331, -153, -49, -30], "600 K": [-459, -266, -105, -41], "900 K": [-534, -339, -160, -54]}, "seebeck_coefficient_by_axis_microvolt_per_K": {"a": {"300 K": [-441, -255, -109, -50], "600 K": [-573, -378, -203, -89], "900 K": [-649, -456, -269, -118]}, "c": {"300 K": [-423, -238, -95, -20], "600 K": [-537, -342, -164, -43], "900 K": [-597, -402, -213, -64]}}, "conductivity_over_relaxation_time_1e18_per_ohm_m_s": {"300 K": [0.063, 0.6, 5.1, 35], "600 K": [0.05, 0.49, 4.5, 35], "900 K": [0.044, 0.43, 4.1, 33]}, "conductivity_over_relaxation_time_by_axis_1e18_per_ohm_m_s": {"a": {"300 K": [0.067, 0.65, 5.6, 46], "600 K": [0.056, 0.56, 5.2, 45], "900 K": [0.052, 0.5, 4.9, 43]}, "c": {"300 K": [0.055, 0.52, 3.9, 15], "600 K": [0.038, 0.37, 3.2, 14], "900 K": [0.028, 0.27, 2.5, 13]}}, "undoped_seebeck_coefficient_microvolt_per_K": {"900 K": -721}, "undoped_seebeck_coefficient_with_scattering_by_density_of_states_microvolt_per_K": {"900 K": -698}, "undoped_seebeck_coefficient_by_axis_microvolt_per_K": {"a": {"900 K": -722}, "c": {"900 K": -719}}, "undoped_conductivity_over_relaxation_time_1e18_per_ohm_m_s": {"900 K": 0.0066}, "undoped_conductivity_over_relaxation_time_by_axis_1e18_per_ohm_m_s": {"a": {"900 K": 0.0078}, "c": {"900 K": 0.0042}}, "undoped_carriers_of_each_sign_per_cm3": {"900 K": 1.5e+17}, "fermi_level_above_the_conduction_band_bottom_eV": {"300 K": [-0.06, 0.01, 0.11, 0.32], "600 K": [-0.19, -0.07, 0.07, 0.31], "900 K": [-0.36, -0.18, 0.02, 0.29]}, "conductivity_mass_in_electron_masses": {"300 K": [0.45, 0.47, 0.56, 0.8], "600 K": [0.56, 0.57, 0.62, 0.82], "900 K": [0.66, 0.66, 0.69, 0.85]}, "seebeck_mass_in_electron_masses": {"300 K": [0.64, 0.68, 0.83, 1.6], "600 K": [0.86, 0.88, 0.98, 1.4], "900 K": [1.1, 1.1, 1.1, 1.4]}, "highest_power_factor_over_relaxation_time_1e10_W_per_m_K2_s": {"300 K": 8.0, "600 K": 24, "900 K": 42}, "doping_at_that_power_factor_per_cm3": {"300 K": 8e+20, "600 K": 7e+20, "900 K": 7e+20}, "seebeck_coefficient_at_that_power_factor_microvolt_per_K": {"300 K": -54, "600 K": -97, "900 K": -131}, "with_a_coefficient_of_at_least_100_microvolt_per_K": {"highest_power_factor_over_relaxation_time_1e10_W_per_m_K2_s": {"300 K": 5.7, "600 K": 24}, "doping_at_that_power_factor_per_cm3": {"300 K": 9e+19, "600 K": 7e+20}, "seebeck_coefficient_at_that_power_factor_microvolt_per_K": {"300 K": -111, "600 K": -101}}, "gap_of_these_bands_eV": 1.31}, "structure": {"cell": {"a": 4.673, "c": 9.451}, "sites": [["Rh", "2a", 0, 0, 0], ["Sn", "2a", 0, 0, 0.3331], ["Sb", "2a", 0, 0, 0.6657], ["O", "4c", 0.1891, 0.1891, 0.8299], ["O", "4c", 0.193, 0.193, 0.5037], ["O", "4c", 0.1972, 0.1972, 0.1659]], "relaxed_in": "r²SCAN", "starting_structure": "a calculated one from the Alexandria database"}, "ground_state": {"method": "r²SCAN", "program": "dft", "energy_above_hull_meV_per_atom": 2, "magnetic_order": "none"}, "notes_on_the_results": {"notes": ["The bands have a gap of 1.31 eV, against a gap of 1.30 eV without spin–orbit coupling.", "Within 0.3 eV of their bottom, the conduction bands have minima at Γ (one valley), at A (one valley, 0.03 eV higher), at A (one valley, 0.23 eV higher) and at M (one valley, 0.24 eV higher). Valleys with a barrier of under 15 meV between them count as one. Where two bands cross, the interpolation can make the crossing look like a valley.", "The sums count the calculated bands' states within 1.2 eV of the band edges, with BoltzTraP2's limit on the Fermi function's argument (fd._FD_XMAX) set to 60. For the second set, our script finds the mean squared velocity at each energy in bins of 0.005 meV, on up to eight randomly shifted k-meshes.", "BoltzTraP2 interpolated the bands from 308 k-points that symmetry leaves distinct, and misses further points near the edges by about 1 meV. The crystal's lattice planes lie up to 9.5 Å apart, so each k-point near a band edge was put on a line of 12 across the zone, at right angles to those planes. As a check, the sums were repeated with lines of half as many, and with a Fourier series that is smoother from one line to the next, each time with other random shifts. That changes the given tables of Seebeck coefficients and conductivities by 1% or less, with a coefficient's size taken as at least 86 μV/K and at most 500.", "The undoped values hang on the gap, and the coefficient above all on the assumption that electrons and holes have the same relaxation time. At 300 and 600 K so few carriers cross the gap that they aren't given.", "The highest power factor is sought among the dopings of 10¹⁷ to 10²¹ per cm³ that give the coefficient the carriers' own sign, and leave the Fermi level within 0.5 eV of the gap. At 300 and 600 K its coefficient is under 100 μV/K in size, so the carriers' own conduction of heat would leave a poor thermoelectric."]}, "run_times": {"this_property": ["r²SCAN+SOC single point with band energies, 3 runs (18 atoms, 75 k-points): from 20 s (bands at 27 k-points) to 39 s (bands at 30 k-points) on 16 vCPUs, summing to 84 s.", "r²SCAN+SOC single point with band energies (18 atoms, 75 k-points, bands at 209 k-points): 3.0 min on 16 vCPUs (Intel Xeon).", "BoltzTraP2, band interpolation and Boltzmann transport, 3 runs (18 atoms, 22 bands): from 30 s to 32 s (both of those: 308 irreducible k-points) on 4 vCPUs (AMD EPYC), summing to 94 s.", "BoltzTraP2, band interpolation and search for valleys (18 atoms, 22 bands, 105 irreducible k-points): 4 s on 4 vCPUs (AMD EPYC).", "Together these used 77 vCPU-minutes."]}}